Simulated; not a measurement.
{"fragment": "SiH2N(C(CH3)(NCH3))(CH3)", "formula": "SiC4H11N2", "face": "Co(0001)", "about": "Part of a network of reactions for the thermal atomic layer deposition of Co on itself. The slab was cut from the crystal at rev-vdW-DF2's lattice (a = 2.478, c = 4.003 Å), and is 6.0 Å thick, with its lowest 50% of atoms held. It's a magnet in rev-vdW-DF2, with up to 1.7 μB on an atom, and the learned potentials that proposed its structures take no spin. In rev-vdW-DF2's tests of this slab with Cl, CO and an adatom, a finer k-mesh than the energies' moved an energy of adsorption by up to 0.02 eV (1.2%), a wider cell (where the site was the same) by 0.01 eV (0.7%), and more held layers by 0.02 eV (0.9%), where the percentages are of those energies' mean size. r²SCAN+rVV10 makes the clean slab a stronger magnet than rev-vdW-DF2 does (1.80 μB an atom against 1.67), and can stand apart on it: counted from CH₄ and H₂, it puts a C atom 0.67 eV higher, against at most 0.13 on the pure metals without spin.", "method": "Plane-wave PAW DFT. rev-vdW-DF2 made the structures and vibrations, from starts that learned potentials proposed, and r²SCAN+rVV10, optB88-vdW and RPBE are single points on those structures. optB88-vdW is close kin to rev-vdW-DF2, so their agreement shows little, and RPBE has no dispersion, so it binds large fragments too weakly. A star marks what is adsorbed. Each fragment is alone in its cell on a clean face, where a film that grows is crowded and rough. Energies are electronic, with no zero-point energy unless they say so. The slab is Co64, with its lowest 32 atoms held, in a cell of 0.85 nm² by 25 Å, with a dipole correction. Its k-mesh is 2×2 shifted for structures and 3×3 shifted for energies, which are extrapolated from a Gaussian smearing of 0.2 eV. Each energy had a search for lower electronic states. rev-vdW-DF2's also tested for a magnet, and the other methods have spin only where it found one. Free molecules and solids were relaxed in rev-vdW-DF2 too, in cells and meshes of their own, and each method has one cutoff for them and the slab. Atoms count as bonded within 1.22 times the sum of their covalent radii plus 0.1 Å, and hollows of different stacking aren't told apart. Wavenumbers are with the slab held still, so by the reduced mass the stretch of a bond to one of its atoms is too low, by up to about half where that atom is much the lighter.", "search": "The learned potential PET-MAD relaxed 112 starts, which were made by docking it at random sites. It then tried 96 changes to the lowest. Another learned potential relaxed 144 more starts. DFT relaxed 3 of the proposed structures.", "known_errors": ["Against 9 binding energies of H, O and small molecules on Ru, Rh and Ir, derived from measurements, the mean absolute error was 0.33 eV (29% of the mean size) in rev-vdW-DF2, 0.49 (43%) in r²SCAN+rVV10, 0.33 (29%) in optB88-vdW and 0.29 (25%) in RPBE. In rev-vdW-DF2, all of them were too strong. RPBE's error is mostly that of NH₃ and two alkanes, which it binds too weakly or not at all. In rev-vdW-DF2, 7 differences between them of over 0.2 eV (0.61 on average) were 25% off, and 100% had the right sign. So rev-vdW-DF2 missed our pass mark (0.2 eV and 25%, with differences under 50% off and 85% right in sign). Trends between faces are barely tested. No measured case had a halogen, a precursor or a large ligand, or was on Mo or a compound.", "A random 75 early fragments were searched again, about three times as hard and from another seed. In rev-vdW-DF2 that found a state over 0.1 eV lower (3% of a mean formation energy) in 6 of them, by at most 0.8 eV. The larger ones among them had had about 50 to 65 starts on PET-MAD, where later ones have 112."], "first_starts_that_became_something_else_on_PET-MAD": {"SiHN(C(CH3)(NCH3))(CH3)* + H*": 76, "SiN(C(CH3)(NCH3))(CH3)* + 2 H*": 9, "SiHN(C(CH2)(NCH3))(CH3)* + 2 H*": 5, "cyclo[C(CH3)(NCH3)N(CH3)Si]* + 2 H*": 4, "others": 4}, "formation_energy_eV": {"reaction": "4 CH4(g) + 2 NH3(g) + SiH4(g) → SiH2N(C(CH3)(NCH3))(CH3)* + 7.5 H2(g)", "rev-vdW-DF2": 1.81, "r²SCAN+rVV10": 2.22, "optB88-vdW": 1.82, "RPBE": 4.65, "range": "2.84 eV, 108% of their mean size (0.41 eV without RPBE)", "signs": "agree"}, "in_rev-vdW-DF2": {"bonded": "N to 1 Co (×2); Si to 3 Co; H to 1 Co", "bonds_to_the_slab_Å": {"N5–Co(s)": [2.01], "N11–Co(s)": [2.2], "Si16–Co(s)": [2.21, 2.25, 2.55], "H17–Co(s)": [1.63]}, "own_bonds_Å": {"C1–N5": 1.47, "N5–C6": 1.3, "C6–C7": 1.5, "C6–N11": 1.4, "N11–C12": 1.48, "N11–Si16": 1.9, "Si16–H17": 1.68, "Si16–H18": 1.51}, "bader_charge_e": -0.08, "bader_charges_e": {"C1": 0.31, "N5": -1.12, "C6": 0.97, "C7": 0.02, "N11": -1.32, "C12": 0.29, "Si16": 1.75}, "work_function_eV": {"clean": 5.21, "with_it": 3.44}, "d_band_centre_of_the_bonded_atoms_when_clean_eV": -1.39, "moment_of_the_cell_μB": {"clean": 106.89, "with_it": 105.4}, "largest_move_of_a_slab_atom_Å": 0.15, "wavenumbers_cm-1": "52 81 102 105 143 166 179 198 214 260 281 296 349 355 422 435 496 507 545 560 620 743 798 935 997 1011 1061 1074 1092 1095 1100 1132 1263 1350 1370 1397 1402 1413 1422 1432 1444 1459 1506 1553 2041 2885 2903 2939 2949 2966 2976 2986 3000 3082", "poses_and_their_eV_above_it_on_the_structures_mesh": [["N to 1 Co (×2); Si to 3 Co; H to 1 Co", 0.0], ["N to 2 Co; C to 1 Co; N to 1 Co; Si to 4 Co; H to 1 Co", 0.01], ["N to 2 Co; C to 1 Co; N to 1 Co; Si to 3 Co; H to 1 Co", 0.05]], "structure_Å": "C1 0.00 0.00 2.83; H2 0.08 -0.94 2.25; H3 -1.07 0.27 2.87; H4 0.38 -0.21 3.84; N5 0.79 1.04 2.14; C6 1.22 2.05 2.85; C7 0.74 2.35 4.24; H8 1.57 2.32 4.96; H9 0.33 3.37 4.27; H10 -0.05 1.67 4.56; N11 2.17 2.91 2.28; C12 2.37 4.20 2.98; H13 1.45 4.81 2.94; H14 3.16 4.75 2.46; H15 2.69 4.06 4.03; Si16 3.84 2.16 1.81; H17 3.40 0.54 1.66; H18 4.48 2.09 3.17; Co(s) 0.93 0.87 0.14; Co(s) 2.18 3.05 0.09; Co(s) 4.72 3.05 -0.01; Co(s) 3.47 0.79 0.06"}, "run_times": ["a search for a fragment's poses with the learned potential PET-MAD (82 atoms): 844 s on 16 vCPUs (AMD EPYC).", "relaxations with a learned potential, and not DFT (82 atoms): 19 s on one shared H100.", "rev-vdW-DF2 relaxation of a slab, 4 runs (64 to 82 atoms): 82 to 725 s each on 16 vCPUs (Intel Xeon).", "rev-vdW-DF2 single point on a slab, with a search for lower electronic states, 4 runs (64 to 82 atoms): 125 to 431 s each on 16 vCPUs (AMD EPYC, Intel Xeon).", "r²SCAN+rVV10 single point on a slab, with a search for lower electronic states, 2 runs (64 to 82 atoms): 301 to 1,185 s each on 16 vCPUs (AMD EPYC, Intel Xeon).", "optB88-vdW single point on a slab, with a search for lower electronic states, 2 runs (64 to 82 atoms): 136 to 342 s each on 16 vCPUs (AMD EPYC, Intel Xeon).", "RPBE single point on a slab, with a search for lower electronic states, 2 runs (64 to 82 atoms): 103 to 147 s each on 16 vCPUs (AMD EPYC).", "rev-vdW-DF2 force constants of an adsorbate by finite differences in the DFT code, 3 runs (82 atoms): 884 to 1,530 s each on 16 vCPUs (AMD EPYC, Intel Xeon)."]}